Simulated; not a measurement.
{"formula": "FeAl", "space_group": "Pm-3m", "property": "the elastic constants, and the bulk, shear and Young's moduli", "method": {"name": "small strains, starting from the crystal as relaxed in PBEsol", "program": "our DFT code", "run_in": "PBEsol", "as_run": ["Our DFT code strained the relaxed crystal, in PBEsol."], "in_general": "The cell is strained slightly along each independent direction, its atoms are relaxed, and the elastic constants are read from the stresses, in the ground state's own method and magnetic order. The moduli are Hill's means for a dense polycrystal at 0 K. They say how a perfect crystal gives at first, and nothing of when it yields or breaks. Our DFT code, VASP or ABINIT gives the forces and stresses, and our own scripts fit the constants to them. Outside our DFT code they also relax the atoms, and they correct VASP's stress for its cutoff."}, "notes": ["Our DFT code strained the relaxed crystal, in PBEsol."], "values": {"bulk_modulus_in_GPa": 191, "shear_modulus_in_GPa": 109, "Young's_modulus_in_GPa": 275}, "structure": {"cell": {"a": 2.845}, "sites": [["Fe", "1a", 0, 0, 0], ["Al", "1b", 0.5, 0.5, 0.5]], "relaxed_in": "PBEsol", "starting_structure": "a measured one from the Crystallography Open Database"}, "notes_on_the_results": {"notes": ["Elastic constants in GPa (atoms relaxed under strains of about 2%): C₁₁ = 279, C₁₂ = 147, C₄₄ = 153.", "A polycrystal, by Hill's mean: bulk modulus 191 GPa, shear modulus 109 GPa, Young's modulus 275 GPa, Poisson's ratio 0.26."]}, "run_times": {"this_calculation": ["Our DFT code, PBEsol relaxation in a fixed cell for the elastic constants, 2 runs (2 atoms, 29×29×29 k-mesh, spin-polarised, 1 step): 9 to 12 s each on 16 vCPUs (AMD EPYC).", "Our DFT code, PBEsol relaxation in a fixed cell for the elastic constants (2 atoms, 29×29×29 k-mesh, spin-polarised, 1 step): 7 s on 4 vCPUs (AMD EPYC).", "Together these used 6.1 vCPU-minutes."]}}